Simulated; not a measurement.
{"formula": "Ca2RhPdZn", "space_group": "Imm2", "property": "Bader charges", "method": {"name": "r²SCAN, with Bader's analysis of the density", "program": "our DFT code", "known_error": "In our tests on over 100 crystals, our DFT code's and VASP's mean charges of an element differed by 0.01 e in the median, and by about 0.3 e at most, in perchlorates, where our DFT code's match a calculation with all the electrons."}, "notes": ["A Bader charge is not an oxidation state: in a salt it's usually smaller, and in an alloy it also counts how the atoms share the space.", "Our own script averages the atoms' charges, and gives any maximum of the density on a bond between two like atoms of a non-metal or metalloid to those atoms.", "Electrons between the atoms, as in an electride, count as an atom's unless the density has a maximum there."], "values": {"mean_charges_e": {"Ca": 1.33, "Rh": -1.34, "Pd": -1.2, "Zn": -0.12}, "mean_basin_volumes_Å3": {"Ca": 14.2, "Rh": 27.9, "Pd": 27.1, "Zn": 19.5}}, "structure": {"cell": {"a": 4.139, "b": 8.659, "c": 5.747}, "sites": [["Ca", "4d", 0, 0.2995, 0], ["Rh", "2a", 0, 0, 0.259], ["Pd", "2a", 0, 0, 0.7407], ["Zn", "2b", 0, 0.5, 0.5133]], "relaxed_in": "r²SCAN", "starting_structure": "a calculated one from the Open Quantum Materials Database"}, "ground_state": {"method": "r²SCAN", "program": "our DFT code", "energy_above_hull_meV_per_atom": 0, "magnetic_order": "none"}, "run_times": {"this_property": ["Our DFT code, r²SCAN single point with Bader charges (5 atoms, 864 k-points): 26 s on 4 vCPUs (AMD EPYC)."]}}